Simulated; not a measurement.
{"formula": "CsRbNiH6", "space_group": "P3m1", "property": "effective masses", "method": {"name": "r²SCAN+rVV10 without spin–orbit coupling or phonons, as the bare bands' conductivity masses, averaged over each edge's carriers at 300 K", "program": "The DFT code and BoltzTraP2 26.3.1"}, "notes": ["A carrier's mass is the harmonic mean over directions.", "The distance to the next band is the least at one k-point, among the states within 0.1 eV of the edge.", "The remaining notes are on the crystal's structure and ground state.", "The gap in r²SCAN+rVV10 is typically 20 to 30% too narrow, by our tests."], "caution": "Some of these results are doubtful; see the notes after them.", "values": {"electron_mass_mₑ": 0.83, "electron_masses_by_direction_mₑ": {"in the ab plane": 0.74, "along c": 1.1}, "electron_density_of_states_mass_mₑ": 1.8, "effective_density_of_conduction_states_at_300_K_per_cm3": 6.1e+19, "conduction_bottom_at": "M", "distance_to_the_next_conduction_band_eV": 1.42, "hole_mass_mₑ": 5.6, "hole_masses_by_direction_mₑ": {"in the ab plane": 6.0, "along c": 5.0}, "hole_density_of_states_mass_mₑ": 6.1, "effective_density_of_valence_states_at_300_K_per_cm3": 3.8e+20, "valence_top_at": "K", "distance_to_the_next_valence_band_eV": 0.09}, "structure": {"cell": {"a": 5.662, "c": 5.024}, "sites": [["Cs", "1a", 0, 0, 0], ["Rb", "1b", "1/3", "2/3", 0.4124], ["Ni", "1c", "2/3", "1/3", 0.6607], ["H", "3d", 0.542, 0.458, 0.8335], ["H", "3d", 0.7924, 0.2076, 0.4899]], "relaxed_in": "r²SCAN+rVV10", "starting_structure": "a calculated one from the Alexandria database"}, "ground_state": {"method": "r²SCAN+rVV10", "program": "dft", "energy_above_hull_meV_per_atom": 39, "magnetic_order": "none"}, "notes_on_the_results": {"notes": ["The remaining notes are on the crystal's structure and ground state.", "The crystal's strongest bonds, judged by their lengths, formed layers before its relaxation, and now form a three-dimensional network."], "on_the_method": {"known_error": "We have no test on bands as narrow as its holes', whose masses depend strongly on the functional, and whose real carriers often hop as small polarons."}}, "run_times": {"this_property": ["r²SCAN+rVV10 single point with band energies (9 atoms, 80 k-points, bands at 62 k-points): 10 s on 4 vCPUs (Intel Xeon).", "r²SCAN+rVV10 single point with band energies, 4 runs (9 atoms, 80 k-points): from 6 s (bands at 181 k-points) to 12 s (bands at 320 k-points) on 16 vCPUs (Intel Xeon), summing to 35 s.", "BoltzTraP2, band interpolation and Boltzmann transport (9 atoms, 6 bands, 373 irreducible k-points): 7 s on 4 vCPUs (Intel Xeon).", "Together these used 10 vCPU-minutes."]}}